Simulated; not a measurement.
{"formula": "Ba6As3P", "space_group": "P2_1/c", "property": "pair of antisites", "of": {"defect": "As and Ba on each other's sites", "charge": 0}, "method": {"name": "r²SCAN+rVV10 supercell, relaxed in a fixed cell", "program": "dft", "known_error": "It wasn't checked against measurement; in our tests larger cells changed it by up to 0.52 eV, and may change it by more where the two atoms aren't neighbours or leave their sites."}, "notes": ["Only the neutral defect was calculated, though in a crystal with a gap a charged one may cost less.", "An element's sites are numbered in the order in which the structure lists them."], "caution": "The crystal's structure or ground state is in some doubt; see the notes after the results.", "structure": {"cell": {"a": 8.101, "b": 8.629, "c": 13.994, "beta": 125.21}, "sites": [["Ba", "4e", 0.1012, 0.0836, 0.2528], ["Ba", "4e", 0.2619, 0.6833, 0.0746], ["Ba", "4e", 0.3931, 0.1871, 0.074], ["As", "2a", 0, 0, 0], ["As", "4e", 0.2775, 0.077, 0.7508], ["P", "2d", 0.5, 0, 0.5]], "relaxed_in": "r²SCAN+rVV10", "starting_structure": "a calculated one from the Alexandria database"}, "values": {"energy_to_exchange_two_nearby_atoms_eV": null}, "ground_state": {"method": "r²SCAN+rVV10", "program": "dft", "energy_above_hull_meV_per_atom": 61, "magnetic_order": "none"}, "notes_on_the_results": {"notes": ["Its energy isn't settled. Of the 37 atoms over 5.2 Å away, it moves 22 by more than the 0.5 Å that is allowed. The largest such move is Ba's 1.85 Å, so the supercell may be too small for it, or the crystal unstable. The crystal itself has a lower form, into which the defect lets it relax. With both atoms back on their own sites, the supercell of 60 atoms relaxes to 6 meV per atom under the crystal, or 0.34 eV in all. There Ba has moved furthest, by 0.59 Å, and to within 0.1 Å the space group is P2_1. A pair that lies 1.14 eV above the cheapest fails a check. Of the 37 atoms over 5.2 Å away, it moves 18 by more than the 0.5 Å that is allowed. The largest such move is Ba's 2.51 Å, so the supercell may be too small for it, or the crystal unstable. The crystal itself has a lower form, into which the defect lets it relax. With both atoms back on their own sites, the supercell of 60 atoms relaxes to 10 meV per atom under the crystal, or 0.57 eV in all. There Ba has moved furthest, by 0.66 Å, and to within 0.1 Å the space group is Pc. In a supercell of 60 atoms that repeats every 11.8 Å, the calculation gave 1.72 eV for the exchange of As2–Ba2 (3.28 Å). That is after 0.28 eV was taken off, by an estimate, for electrons or holes that crowd the bands. The swap is set against the supercell relaxed without it, which lies 0.34 eV under the undistorted crystal. A lone swap's energy in this crystal may be very different, so nothing here counts as a value. A learned potential (PET-OMat) finds the crystal itself ready to distort, as DFT does, so DFT started from the undistorted crystal. Other minima weren't looked for, and one may be lower. As2–Ba1 (3.34 Å), As2–Ba2 (3.70 Å), As1–Ba2 (3.24 Å), As1–Ba1 (3.22 Å), As1–Ba3 (3.17 Å), As2–Ba3 (3.72 Å), As1–Ba2 (6.15 Å) and As1–Ba3 (5.76 Å) don't count, since on relaxing one of the two atoms goes back to its own site, or to another site of its element, or a like atom takes the site that it left.", "The remaining notes are on the crystal's structure and ground state.", "At its size, the gap in r²SCAN+rVV10 is typically 20 to 40% too narrow, by our tests, and can be under half the real one."]}, "run_times": {"this_property": ["The learned potential PET-OMat, relaxations of a supercell with an antisite pair, 2 runs (60 atoms): 51 s (9 defect positions) and 69 s (5 defect positions) on 16 vCPUs.", "r²SCAN+rVV10 relaxation in a fixed cell, 30 runs (60 atoms, 6 k-points): from 85 s (spin-polarised, 5 steps) to 6.7 min (37 steps) on 16 vCPUs, summing to 91 min.", "r²SCAN+rVV10 single point, 35 runs: from 22 s (20 atoms, 72 k-points) to 5.7 min (60 atoms, 24 k-points, spin-polarised) on 16 vCPUs, summing to 63 min.", "r²SCAN+rVV10 single point (20 atoms, 18 k-points): 31 s on 4 vCPUs (Intel Xeon).", "Together these used 42 vCPU-hours.", "Its runs, timed or not, include those on the perfect crystal."]}}